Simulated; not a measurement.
{"formula": "Ba2CrO4", "space_group": "Pnma", "property": "a calculation that gave no result", "of": {"calculation": "magnetocrystalline anisotropy", "settings": {"functional": "r2SCAN", "self-consistent": false}}, "method": {"name": "magnetocrystalline anisotropy, for the crystal as relaxed in r²SCAN+U (U = 1 eV on Cr)", "program": "dft"}, "notes": ["The remaining notes are on the crystal's structure and ground state.", "In our tests on oxides, the gap in r²SCAN with a U missed measured ones by 0.5 eV on average, and was about as often too wide as too narrow.", "r²SCAN+U can choose the wrong magnetic order, or give one to a crystal that really has none."], "caution": "The crystal's structure or ground state is in some doubt; see the notes after the results.", "structure": {"cell": {"a": 7.637, "b": 5.9, "c": 10.526}, "sites": [["Ba", "4c", 0.0059, 0.25, 0.1961], ["Ba", "4c", 0.3494, 0.25, 0.9262], ["Cr", "4c", 0.2816, 0.25, 0.5783], ["O", "4c", 0.0107, 0.25, 0.9197], ["O", "4c", 0.1888, 0.25, 0.4217], ["O", "8d", 0.1915, 0.0046, 0.648]], "relaxed_in": "r²SCAN+U (U = 1 eV on Cr)", "starting_structure": "a calculated one from the Materials Project"}, "ground_state": {"method": "r²SCAN+U", "program": "dft", "energy_above_hull_meV_per_atom": 0, "magnetic_order": "ferrimagnetic", "kind_of_order_is_decided_in_this_method": false}, "notes_on_the_results": {"notes": ["The anisotropy is not settled, since the spins' response to spin–orbit coupling comes out unstable. An unstable response may be the method's fault, or the calculated collinear order may be no minimum.", "The remaining notes are on the crystal's structure and ground state.", "The magnetic order is undecided, since the lowest states are too close to rank with confidence.", "The gap depends on the order: in r²SCAN+U and on the same k-points, another state, with opposed spins and no net moment, has a gap that is 0.08 eV wider."]}, "run_times": {"this_calculation": ["r²SCAN single point with force-theorem magnetic anisotropy, stopped by an error, 3 runs (28 atoms, 24 k-points, spin-polarised): 76 s to 2.8 min each on 16 vCPUs (AMD EPYC), summing to 5.6 min."]}}